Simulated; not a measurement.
{"formula": "Zr2CoPt3Si4", "space_group": "P-4m2", "property": "magnetic ground state among collinear orders", "method": {"name": "r²SCAN", "program": "dft", "known_error": "On metals of V to Ni other than oxides and halides in our tests, it told rightly whether a magnet has a net moment or is an antiferromagnet in 82 of 96, made strong magnets' net moments 14% too large on average, and gave moments to 13 of 22 that have no magnetic order. Its competing phases and elements may have used any of our builds. Put on one zero, their energies agreed within 0.13 meV per atom in nine of ten, but about one magnetic run in fifty ended in another state."}, "notes": ["The moments are spins alone, and a site's is that within a sphere whose radius is about 0.4 of its atom's shortest bond.", "The values with spin–orbit coupling rest on a further run, with no atom moved and the spins started along c. All the others leave it out.", "r²SCAN puts the magnetic metals Cr, Fe and Co too low in energy beside many of their compounds, so one that has been made can seem unstable, most of all where that element is among its competing phases.", "Plain r²SCAN's moments in the antiferromagnetic metals that we tested were about right where the measured ones are large, but 1 to 2 μB too high where those are about 2 μB or less. Plain r²SCAN also gives moments, small or large, to many metals that have no magnetic order."], "caution": "Some of these results are doubtful; see the notes after them.", "values": {"magnetic_order": "antiferromagnetic", "kind_of_order_is_decided_in_this_method": true, "net_moment_μB_per_formula_unit": 0.0, "site_moments_μB": {"Co": [0.94, -0.94]}, "with_spin_orbit": {"sizes_of_spin_moments_μB": {"Co": 0.94}}, "without_it_on_the_same_k_points": {"sizes_of_spin_moments_μB": {"Co": 0.95}}, "list_of_orders": [{"order": "parallel spins", "energy_meV_per_magnetic_atom": 0}, {"order": "spins opposed in half of the Co–Co pairs at 3.83 Å and all at 10.57 Å", "energy_meV_per_magnetic_atom": 2.4}, {"order": "spins opposed in all of the Co–Co pairs at 3.83 Å and all at 10.57 Å", "energy_meV_per_magnetic_atom": 3.9}, {"order": "spins opposed in all of the Co–Co pairs at 3.83 Å and none at 10.57 Å", "energy_meV_per_magnetic_atom": 4.4}, {"order": "the ground state's order (spins opposed in half of the Co–Co pairs at 3.83 Å and none at 10.57 Å)", "energy_meV_per_magnetic_atom": 4.5}]}, "structure": {"cell": {"a": 3.821, "c": 10.63}, "sites": [["Zr", "2g", 0, 0.5, 0.2184], ["Co", "1a", 0, 0, 0], ["Pt", "1b", 0.5, 0.5, 0], ["Pt", "2g", 0, 0.5, 0.6412], ["Si", "1c", 0.5, 0.5, 0.5], ["Si", "1d", 0, 0, 0.5], ["Si", "2g", 0, 0.5, 0.8644]], "relaxed_in": "r²SCAN", "starting_structure": "a calculated one from the Alexandria database"}, "ground_state": {"method": "r²SCAN", "program": "dft", "energy_above_hull_meV_per_atom": 26}, "notes_on_the_results": {"notes": ["By their coarse meshes of k-points, the list's energies can be several meV off.", "Spins are opposed in half of the Co–Co pairs at 3.82 Å and in all at 5.40 Å. The spins form alternating (100) layers, 3.8 Å apart.", "This is the lowest state found from seven collinear starts. The list's distances and energies, per Co, are from rougher runs with fewer k-points, on the structure relaxed from parallel spins. With the two compared states relaxed and with the full k-points, this state lies 11.8 meV per Co below parallel spins. The list leaves out further states, from +11.5 up."]}}